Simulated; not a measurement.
{"formula": "TlAg2TaS4", "space_group": "Ama2", "property": "relaxed structure and formation energy", "method": {"name": "r²SCAN+rVV10", "program": "our DFT code"}, "notes": ["A learned potential took the relaxation's first steps, and DFT finished it. No distortion of lower symmetry was looked for, except any that an order of spins or orbitals brings, so the crystal may be unstable against one.", "The values with spin–orbit coupling rest on a further run, with no atom moved. All the others leave it out. In our tests on six compounds, our DFT code and VASP differed by 0.01 eV per atom on average in the coupling's effect on the formation energy.", "The hull is built from a list of measured and predicted phases of these elements, in the same method. Most of those were relaxed by a learned potential and then loosely by DFT, which in a few left the potential's cell as it was.", "In our tests the cohesive energies of 22 transition metals missed by 0.4 eV per atom on average, and a compound carries its elements' errors in proportion.", "Without spin–orbit coupling, which lowers free atoms of Tl, Pb, Bi and Po, the cohesive energy is too high.", "A label such as Ag1 counts that element's sites, in the structure's order.", "The formation energy is relative to hcp Tl, fcc Ag, bcc Ta and orthorhombic S₈.", "Our list of phases has no other structure of this formula, so none was compared.", "r²SCAN+rVV10 puts Cu's and Ag's filled d levels too high, so such a compound's gap is typically 0.6 to 1.1 eV too narrow, and can close.", "With spin–orbit coupling a gap in r²SCAN+rVV10 is usually too narrow, so it needn't be nearer the real one than the gap without."], "values": {"formation_energy_eV_per_atom": -0.597, "energy_above_hull_meV_per_atom": 43, "cohesive_energy_eV_per_atom": 4.26, "band_gap_eV": 1.99, "gap_is_direct": false, "least_direct_gap_eV": 2.03, "density_g_per_cm3": 5.69, "volume_Å3_per_atom": 26.63, "magnetic_order": "none", "formation_energy_with_spin_orbit_eV_per_atom": -0.573, "band_gap_with_spin_orbit_eV": 1.81, "least_direct_gap_with_spin_orbit_eV": 1.86, "dimensions_of_bonding": 3, "is_polar": true, "nearest_neighbours_Å": {"Ta–S": 2.28, "Ag–S": 2.5, "Tl–S": 3.17}, "neighbours": {"Tl": "6 S (3 at 3.17 to 3.20 and 3 at 3.65 to 3.79 Å) and 1 Ag at 3.60 Å [3 more S at 4.13 to 4.14 Å]", "Ag1": "4 S (2 at 2.50 and 2 at 2.59 Å) and 2 Ta at 2.98 Å [AgS₄, with angles of 96, 113 and 135°]", "Ag2": "4 S (1 at 2.51, 2 at 2.53 and 1 at 2.56 Å), 2 Ta at 2.95 and 2.98 Å and 1 Tl at 3.60 Å [AgS₄ tetrahedron, angles 97 to 120°]", "Ta": "4 S (1 at 2.28, 2 at 2.31 and 1 at 2.32 Å) and 4 Ag (1 at 2.95 and 3 at 2.98 Å) [TaS₄ tetrahedron]", "S1": "1 Ta at 2.28 Å, 1 Ag at 2.51 Å (Ta–S–Ag 76°) and 4 Tl (1 at 3.17, 1 at 3.65 and 2 at 3.79 Å)", "S2": "1 Ta at 2.32 Å and 3 Ag (1 at 2.56 and 2 at 2.59 Å)", "S3": "1 Ta at 2.31 Å, 2 Ag at 2.50 and 2.53 Å and 1 Tl at 3.20 Å"}, "shortest_distances_of_other_pairs_Å": {"Ag–Ag": 3.74}, "lowest_mixture_of_other_formulas": [{"formula": "TlTaS3", "space_group": "Pnma", "share_of_atoms": 0.625, "formation_energy_eV_per_atom": -0.959, "structure_is_from": "the Materials Project"}, {"formula": "Ag2S", "space_group": "P2_1/c", "share_of_atoms": 0.375, "formation_energy_eV_per_atom": -0.107, "structure_is_from": "the Materials Project"}], "energy_above_that_mixture_meV_per_atom": 43}, "structure": {"cell": {"a": 7.49, "b": 19.193, "c": 5.927}, "sites": [["Tl", "4b", 0.25, 0.192, 0], ["Ag", "4a", 0, 0, 0.2154], ["Ag", "4b", 0.25, 0.3731, 0.157], ["Ta", "4b", 0.25, 0.3807, 0.6545], ["S", "4b", 0.25, 0.2796, 0.4536], ["S", "4b", 0.25, 0.478, 0.4229], ["S", "8c", -0.0043, 0.3793, 0.8758]], "relaxed_in": "r²SCAN+rVV10", "before_relaxation": {"source": "a calculated one from the Open Quantum Materials Database", "space_group": "Ama2", "cell": {"a": 7.864, "b": 19.416, "c": 6.038}, "sites": [["Tl", "4b", 0.25, 0.1899, 0], ["Ag", "4a", 0, 0, 0.1649], ["Ag", "4b", 0.25, 0.3762, 0.1254], ["Ta", "4b", 0.25, 0.3828, 0.623], ["S", "4b", 0.25, 0.283, 0.4221], ["S", "4b", 0.25, 0.4801, 0.3949], ["S", "8c", 0.006, 0.3809, 0.8419]]}}, "notes_on_the_results": {"notes": ["Through its 6 S, Tl shares edges with 4 Tl and 2 Ta, and corners with 4 Tl (Tl–S–Tl 121 to 161°), 8 Ag and 2 Ta. Through its 4 S, Ag1 shares edges with 2 Ta, and corners with 2 Tl and 6 Ag (Ag–S–Ag 93 to 123°). Through its 4 S, Ag2 shares edges with 2 Ta, and corners with 6 Tl and 4 Ag (Ag–S–Ag 106 to 123°). Through its 4 S, Ta shares edges with 2 Tl and 4 Ag, and corners with 2 Tl.", "No moments survive from a start with parallel spins.", "The band gap is indirect, from the zone-boundary point k = (0, 0.5, 0.5) to the zone-boundary point k = (0, 1, 0). The least direct gap lies at the zone-boundary point k = (0, 1, 0). Here k is in the reciprocal axes of the conventional cell."], "on_the_method": {"known_error": "On compounds with a large volume per atom in our tests, it missed measured formation enthalpies by 0.06 eV per atom and volumes by 1.7% on average. Its competing phases and elements may have used any of our builds. Put on one zero, their energies agreed within 0.13 meV per atom in nine of ten, but about one magnetic run in fifty ended in another state."}}, "run_times": {"relaxation_and_ground_state": ["The learned potential PET-MAD, first guess at the structure, which DFT may not use (16 atoms): 9 s on 4 vCPUs (AMD EPYC).", "Our DFT code, r²SCAN+rVV10 single point, 2 runs (16 atoms): 31 s (20 k-points) and 52 s (24 k-points, spin-polarised) on 4 vCPUs (Intel Xeon).", "Our DFT code, r²SCAN+rVV10 relaxation, 2 runs (16 atoms): 17 s (120 k-points, 2 steps) and 20 s (24 k-points, 8 steps) on 16 vCPUs (Intel Xeon).", "Our DFT code, r²SCAN+rVV10 single point with band energies, 2 runs (16 atoms, 24 k-points): 5 s (bands at 17 k-points) and 26 s (bands at 50 k-points) on 16 vCPUs.", "Our DFT code, r²SCAN+rVV10+SOC single point with band energies, 2 runs (16 atoms, 20 k-points): 14 s (with a search for the band edges over many further k-points) and 40 s (bands at 9 k-points) on 16 vCPUs.", "Together these used 39 vCPU-minutes."]}}